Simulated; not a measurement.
{"formula": "Ca2Cr2O5", "space_group": "Ima2", "property": "Raman spectrum", "method": {"name": "harmonic modes at Γ, from force constants by displacements in r²SCAN+U", "program": "The DFT code, with our own scripts for the modes and their symmetries", "known_error": "In our tests on 11 magnets with a gap, ten of them with a U, half of 62 measured Raman lines were met within 1.2%, and nine in ten within 3.8%."}, "notes": ["Only a few kinds of bond are examined in naming a mode's motion, so it may also stretch others.", "Scattering by magnons is left out.", "The remaining notes are on the crystal's structure and ground state.", "In our tests on oxides, the gap in r²SCAN with a U missed measured ones by 0.5 eV on average, and was about as often too wide as too narrow.", "r²SCAN+U can choose the wrong magnetic order, or give one to a crystal that really has none."], "structure": {"cell": {"a": 14.945, "b": 5.521, "c": 5.341}, "sites": [["Ca", "8c", 0.1039, 0.0213, 0], ["Cr", "4a", 0, 0, 0.4953], ["Cr", "4b", 0.25, 0.5663, 0.0489], ["O", "4b", 0.25, 0.6197, 0.4026], ["O", "8c", 0.013, 0.7483, 0.2466], ["O", "8c", 0.1357, 0.0576, 0.4855]], "relaxed_in": "r²SCAN+U (U = 1 eV on Cr)", "starting_structure": "a calculated one from the Materials Project"}, "values": {"lines_allowed_by_symmetry": 51, "strongest_line_cm-1": null, "strongest_line_percent_of_area": null, "strongest_line_efficiency_1e-9_per_cm_per_sr": null, "total_efficiency_1e-9_per_cm_per_sr": null, "lines": [{"frequency_cm-1": 70, "symmetry": "B1", "kinetic_energy_and_motion": "O 59%, Ca 41%"}, {"frequency_cm-1": 98, "symmetry": "B2", "kinetic_energy_and_motion": "O 66%, Ca 28%"}, {"frequency_cm-1": 133, "symmetry": "A1", "kinetic_energy_and_motion": "Ca 37%, Cr 33%, O 30%"}, {"frequency_cm-1": 156, "symmetry": "A2", "kinetic_energy_and_motion": "Ca 82%"}, {"frequency_cm-1": 157, "symmetry": "A1", "kinetic_energy_and_motion": "O 46%, Cr 28%, Ca 25%"}, {"frequency_cm-1": 165, "symmetry": "B1", "kinetic_energy_and_motion": "O 63%, Ca 37%"}, {"frequency_cm-1": 165, "symmetry": "B2", "kinetic_energy_and_motion": "Cr 50%, O 26%, Ca 24%"}, {"frequency_cm-1": 173, "symmetry": "A2", "kinetic_energy_and_motion": "Ca 90%"}, {"frequency_cm-1": 183, "symmetry": "B2", "kinetic_energy_and_motion": "Ca 60%, Cr 22%, O 18%"}, {"frequency_cm-1": 197, "symmetry": "A1", "kinetic_energy_and_motion": "Cr 46%, O 34%, Ca 20%"}, {"frequency_cm-1": 203, "symmetry": "B1", "kinetic_energy_and_motion": "O 52%, Ca 37%"}, {"frequency_cm-1": 211, "symmetry": "B1", "kinetic_energy_and_motion": "Ca 75%"}, {"frequency_cm-1": 215, "symmetry": "B2", "kinetic_energy_and_motion": "Ca 76%, Cr 16%"}, {"frequency_cm-1": 223, "symmetry": "A2", "kinetic_energy_and_motion": "Ca 61%, O 36%"}, {"frequency_cm-1": 230, "symmetry": "B1", "kinetic_energy_and_motion": "Ca 41%, Cr 30%, O 30%"}, {"frequency_cm-1": 235, "symmetry": "A1", "kinetic_energy_and_motion": "Ca 69%, O 27%"}, {"frequency_cm-1": 239, "symmetry": "B2", "kinetic_energy_and_motion": "Ca 57%, Cr 27%, O 16%"}, {"frequency_cm-1": 240, "symmetry": "A2", "kinetic_energy_and_motion": "Cr 77%, O 19%"}, {"frequency_cm-1": 250, "symmetry": "A2", "kinetic_energy_and_motion": "O 69%, Ca 16%, Cr 15%"}, {"frequency_cm-1": 270, "symmetry": "B1", "kinetic_energy_and_motion": "Cr 48%, O 33%, Ca 19%"}, {"frequency_cm-1": 272, "symmetry": "B2", "kinetic_energy_and_motion": "Cr 49%, O 36%, Ca 16%"}, {"frequency_cm-1": 283, "symmetry": "A1", "kinetic_energy_and_motion": "O 48%, Cr 27%, Ca 24%"}, {"frequency_cm-1": 292, "symmetry": "B2", "kinetic_energy_and_motion": "Cr 73%, O 22%"}, {"frequency_cm-1": 300, "symmetry": "A1", "kinetic_energy_and_motion": "O 72%, Ca 18%"}, {"frequency_cm-1": 311, "symmetry": "A2", "kinetic_energy_and_motion": "O 94%"}, {"frequency_cm-1": 319, "symmetry": "B1", "kinetic_energy_and_motion": "O 76%, Cr 20%"}, {"frequency_cm-1": 321, "symmetry": "A1", "kinetic_energy_and_motion": "Ca 72%, O 27%"}, {"frequency_cm-1": 323, "symmetry": "A2", "kinetic_energy_and_motion": "O 91%"}, {"frequency_cm-1": 335, "symmetry": "A2", "kinetic_energy_and_motion": "O 73%, Ca 26%"}, {"frequency_cm-1": 343, "symmetry": "B1", "kinetic_energy_and_motion": "O 74%, Cr 19%"}, {"frequency_cm-1": 364, "symmetry": "B2", "kinetic_energy_and_motion": "O 95%"}, {"frequency_cm-1": 375, "symmetry": "B2", "kinetic_energy_and_motion": "O 88%"}, {"frequency_cm-1": 376, "symmetry": "A1", "kinetic_energy_and_motion": "O 68%, Cr 32%"}, {"frequency_cm-1": 407, "symmetry": "B1", "kinetic_energy_and_motion": "O 65%, Cr 30%"}, {"frequency_cm-1": 407, "symmetry": "B2", "kinetic_energy_and_motion": "O 68%, Cr 31%"}, {"frequency_cm-1": 408, "symmetry": "A1", "kinetic_energy_and_motion": "O 73%, Cr 26%"}, {"frequency_cm-1": 411, "symmetry": "A1", "kinetic_energy_and_motion": "O 87%"}, {"frequency_cm-1": 450, "symmetry": "A2", "kinetic_energy_and_motion": "Cr 78%"}, {"frequency_cm-1": 465, "symmetry": "B2", "kinetic_energy_and_motion": "O 59%, Cr 41%; stretches Cr–O"}, {"frequency_cm-1": 468, "symmetry": "B1", "kinetic_energy_and_motion": "Cr 66%, O 30%"}, {"frequency_cm-1": 486, "symmetry": "A2", "kinetic_energy_and_motion": "O 100%"}, {"frequency_cm-1": 582, "symmetry": "A2", "kinetic_energy_and_motion": "O 83%, Cr 17%; stretches Cr–O"}, {"frequency_cm-1": 604, "symmetry": "B2", "kinetic_energy_and_motion": "O 83%, Cr 17%; stretches Cr–O"}, {"frequency_cm-1": 606, "symmetry": "B1", "kinetic_energy_and_motion": "O 78%, Cr 21%; stretches Cr–O"}, {"frequency_cm-1": 622, "symmetry": "A1", "kinetic_energy_and_motion": "O 81%, Cr 19%; stretches Cr–O"}, {"frequency_cm-1": 639, "symmetry": "A1", "kinetic_energy_and_motion": "O 82%, Cr 18%; stretches Cr–O"}, {"frequency_cm-1": 654, "symmetry": "B2", "kinetic_energy_and_motion": "O 87%; stretches Cr–O"}, {"frequency_cm-1": 670, "symmetry": "B1", "kinetic_energy_and_motion": "O 100%; stretches Cr–O"}, {"frequency_cm-1": 670, "symmetry": "B2", "kinetic_energy_and_motion": "O 98%; stretches Cr–O"}, {"frequency_cm-1": 679, "symmetry": "A1", "kinetic_energy_and_motion": "O 93%; stretches Cr–O"}, {"frequency_cm-1": 800, "symmetry": "A2", "kinetic_energy_and_motion": "O 99%; stretches Cr–O"}], "optical_modes_by_where_symmetry_allows_them": {"Raman": "12A2", "Raman and infrared": "13A1 + 12B1 + 14B2"}}, "ground_state": {"method": "r²SCAN+U", "program": "dft", "energy_above_hull_meV_per_atom": 157, "magnetic_order": "antiferromagnetic"}, "notes_on_the_results": {"notes": ["The lines' areas aren't calculated. The DFT code gives a magnet's only in a GGA, and in PBEsol without a U this one has no gap, or almost none.", "A separate calculation of its harmonic spectrum, by frozen waves, found no imaginary mode at its own wavevectors."]}, "run_times": {"this_property": ["r²SCAN+U finite-difference Γ-point phonons with their ground state (36 atoms, 60 k-points, spin-polarised): 57 min on 16 vCPUs (Intel Xeon).", "PBEsol single point (36 atoms, 24 k-points, spin-polarised): 41 s on 4 vCPUs (Intel Xeon).", "Together these used 15 vCPU-hours."]}}